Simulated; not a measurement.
{"formula": "SrLaPd4Si4", "space_group": "P4/mmm", "property": "optical response and colour of a metal", "method": {"name": "r²SCAN", "program": "dft", "known_error": "In our tests on 21 metals, its reflectance near 633 nm missed the measured one by 4 percentage points in the median, but by 19 to 28 in copper, TiN and AuAl₂, and in an earlier test by 38 in VN."}, "notes": ["The spectrum is that of independent particles, without local fields or spin–orbit coupling. The free electrons' damping isn't calculated, but taken as 0.1 eV. The transitions between bands are smeared by 0.1 eV, and their lifetimes, which would smooth peaks and dips, are left out.", "A reflectance is a flat surface's at normal incidence, and the colour is that of its mirror reflection in daylight. They and ε are means over polarisations. The film is free-standing and has that mean ε, and the sunlight is AM1.5G. The sphere is far smaller than the wavelength, and a value for a range is a mean over photon energy.", "r²SCAN misplaces the f levels of La, so the transitions from or to them are unreliable.", "The lowest plasmon is taken as the first energy at which ε₁ rises through zero with an ε₂ under 2, or under 5 if that zero is sharp. The strongest peak of energy loss can lie far higher. Over 8 eV ε₁ often grazes zero, so the plasmon can be many eV wide, and another zero could have counted. Its energy hasn't been tested against measurement."], "values": {"unscreened_plasma_energy_of_free_electrons_eV": 4.84, "least_unscreened_plasma_energy_over_polarisations_eV": 4.64, "polarisation_of_plasmon_and_onset": "along c", "lowest_plasmon_eV": 14.15, "interband_onset_eV": null, "reflectance_percent": {"450 nm": 34, "550 nm": 47, "633 nm": 61, "650 nm": 62}, "permittivity_at_633_nm": {"ε1": -6.1, "ε2": 8.2}, "interband_ε2": {"0.5 eV": 52, "0.75 eV": 37, "1 eV": 27, "1.25 eV": 17, "1.5 eV": 15, "2 eV": 7.6, "3 eV": 7.3, "5 eV": 7.1}, "plasmonic_quality_−ε1/ε2_at_633_nm": 0.74, "colour_CIELAB": {"L*": 75, "a*": 8, "b*": 17, "C*": 19}, "sunlight_absorbed_by_an_opaque_piece_percent": 39, "daylight_through_a_10_nm_film_percent": 51, "width_of_hyperbolic_range_eV": 0.0, "absorption_of_a_small_sphere_in_water_um2_per_um3": {"400 to 700 nm": 30, "700 to 1350 nm": 5.7}, "mean_interband_ε2_from_800_to_2500_nm": 28}, "structure": {"cell": {"a": 4.304, "c": 9.927}, "sites": [["Sr", "1a", 0, 0, 0], ["La", "1d", 0.5, 0.5, 0.5], ["Pd", "4i", 0, 0.5, 0.2501], ["Si", "2g", 0, 0, 0.3777], ["Si", "2h", 0.5, 0.5, 0.1266]], "relaxed_in": "r²SCAN", "starting_structure": "a guess, made by putting other elements into another crystal's structure, and relaxing or resizing it with learned potentials"}, "ground_state": {"method": "r²SCAN", "program": "dft", "energy_above_hull_meV_per_atom": 3, "magnetic_order": "none"}, "notes_on_the_results": {"notes": ["The free electrons' plasma energy is 4.84 eV (4.6 across c and 5.2 along c). The plasmon is given for light polarised along c, where the crystal conducts best. That polarisation's ε₁ first rises through zero at 2.83 eV, but with an ε₂ of 4.0 that is too damped to count as a plasmon. With such a loss a zero counts only if its width is under a fifth of its energy, and this one's width is 0.89 eV. The lowest zero that is sharp, or has little loss, is the plasmon at 14.15 eV.", "Up to 8 eV, the mean ε₂ of the transitions between bands has a local peak of 7.8 at 5.8 eV. For light polarised along c, the ε₂ of the transitions between bands is already over 1 at 0.3 eV, the lowest energy that is looked at, so no onset is given. A clear window, in which it stays under 1 just above the plasmon, is looked for only where the plasmon lies under 5 eV.", "At 633 nm, by axis, ε is −4.5 + 9.7i across c and −9.4 + 5.2i along c. Depending on the polarisation, it reflects 54% across c and 75% along c, a contrast of 22 points by the unrounded values.", "Between 0.5 and 5 eV, a small sphere of it in water absorbs with its most prominent peak at 2.30 eV, where its cross-section for each volume is 39 μm² per μm³ and ε is −3.9 + 4.2i for the polarisation that absorbs most. By 5 eV that cross-section has risen further, to 50. The sphere's plasmon needs ε₁ near −3.5 and a small ε₂.", "From 2.35 eV to 2.82 eV, ε₁ is negative for one polarisation and positive for another, and that is the widest of several such stretches. But to count as hyperbolic it has to be larger in size than ε₂ in both, and no such range is 0.05 eV wide. Within that stretch it comes nearest at 2.60 eV, where ε is 2.1 + 8.1i across c and −1.5 + 4.3i along c."]}, "run_times": {"this_property": ["r²SCAN single point with independent-particle optics (10 atoms, 294 k-points, 147-point k-mesh for the optics, 149 bands, k·p interpolation between the k-points): 60 s on 4 vCPUs (AMD EPYC)."]}}